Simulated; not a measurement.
{"formula": "BaAg6F12", "space_group": "R-3m", "property": "band gap and magnetic moments under pressure", "method": {"name": "r²SCAN, from cells of slightly less and more volume with the shape and atoms relaxed, at 0 K", "program": "dft", "known_error": "In our tests of r²SCAN on nine mostly stiff crystals without moments, the gap's dE/d ln V was on average 1.0 eV from the measured one and its dE/dP 7 meV per GPa, though a soft crystal's error per GPa can be many times that, and those tests say nothing of a magnet's slopes."}, "notes": ["The remaining notes are on the crystal's structure and ground state.", "r²SCAN can choose the wrong magnetic order, or give one to a crystal that really has none."], "caution": "Some of these results are doubtful; see the notes after them.", "structure": {"cell": {"a": 11.187, "c": 7.666}, "sites": [["Ag", "18h", 0.1249, 0.8751, 0.6556], ["Ba", "3a", 0, 0, 0], ["F", "18f", 0.2468, 0, 0], ["F", "18h", 0.0824, 0.9176, 0.3244]], "relaxed_in": "r²SCAN", "starting_structure": "a calculated one from the Alexandria database"}, "values": {"gap_slope_with_pressure_meV_per_GPa": -16.4, "gap_slope_with_log_volume_eV": 0.81, "least_direct_gap_slope_with_log_volume_eV": 1.36, "log_moment_slope_with_log_volume": -1.64, "hydrostatic_bulk_modulus_GPa": 49.2}, "ground_state": {"method": "r²SCAN", "program": "dft", "energy_above_hull_meV_per_atom": 16, "band_gap_eV": 0.13, "magnetic_order": "antiferromagnetic"}, "notes_on_the_results": {"notes": ["With 1% less and more volume (steps of 0.01 in ln V), and the shape and atoms relaxed, in the same magnetic order, the pressure changes by +0.51 and −0.47 GPa, which is a bulk modulus of 49.2 GPa. Each 1% of volume changes a by 0.08% and c by 0.84%.", "The r²SCAN gap changes by −8 meV when squeezed and by +8 meV when stretched, so dE/d ln V is 0.81 eV and dE/dP is −16.4 meV per GPa.", "The least direct gap changes by −14 meV when squeezed and by +13 meV when stretched, so its dE/d ln V is 1.36 eV and its dE/dP is −27.6 meV per GPa.", "The integral of the spin density's size, which is 0.09 μB per atom, changes by +1.64% when squeezed and by −1.64% when stretched, so d ln m/d ln V is −1.64.", "A slope of under 1 eV in the volume is within the method's error, so even its sign is unsure.", "The remaining notes are on the crystal's structure and ground state.", "In r²SCAN, a gap as narrow as this crystal's is often half the real one, or less."]}, "run_times": {"this_property": ["r²SCAN relaxation in a fixed cell, 7 runs (19 atoms, 175 k-points, spin-polarised): from 70 s (1 step) to 3.0 min (6 steps) on 16 vCPUs (AMD EPYC), summing to 14 min.", "r²SCAN single point with band energies, 3 runs (19 atoms, 175 k-points, bands at 152 k-points, spin-polarised): 1.7 to 2.1 min each on 16 vCPUs (AMD EPYC), summing to 5.8 min.", "Together these used 5.3 vCPU-hours."]}}